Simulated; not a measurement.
{"formula": "Ca5InAl2", "space_group": "I4/mcm", "property": "surface energy and work function", "of": {"face": "(0 0 1)", "terminations": ["In, with 2 Ca at 1.62 Å beneath it as cut", "2 Ca, with CaAl2 at 2.15 Å beneath it as cut"]}, "method": {"name": "r²SCAN on a slab", "program": "dft", "known_error": "In our r²SCAN tests on four faces of Fe and Ni, work functions were 0.25 to 1.0 eV too low, and Fe's mean surface energy matched measurement; other magnets' are untested."}, "notes": ["The slab was started in the crystal's magnetic order, and no other was tried at the face.", "The surface stress is rough: in our test on one face of a metal, it went from 0.8 to 1.9 N/m with the mesh and the thickness.", "The cut breaks 14.9 Ca–In (3.43 to 3.77 Å) and 5.9 Ca–Ca (3.65 Å) bonds per nm², for the two new faces together.", "The slab's two sides differ, so its energy and stress are their means, and any pair of numbers is in the order of the terminations.", "The slab is bare and stoichiometric. A learned potential (PET-OMat) chose its cut and starting positions, from which r²SCAN relaxed it, with its middle held. A reconstruction may have been missed, and no other thickness was tried."], "caution": "The crystal's structure or ground state is in some doubt; see the notes after the results.", "values": {"mean_surface_energy_J_per_m2": 0.66, "work_function_eV": [3.82, 2.67], "mean_tensile_surface_stress_averaged_over_directions_N_per_m": -0.4, "outer_atoms_move_out_from_slab_middle_A": [{"In": -0.53}, {"Ca": -0.12}]}, "structure": {"cell": {"a": 8.205, "c": 15.074}, "sites": [["Ca", "4c", 0, 0, 0], ["Ca", "16l", 0.177, 0.677, 0.1427], ["In", "4a", 0, 0, 0.25], ["Al", "8h", 0.3902, 0.8902, 0]], "relaxed_in": "r²SCAN", "starting_structure": "a calculated one from the Alexandria database", "slab": {"atoms": 32, "thickness_A": 15.1, "surface_cell": {"a": 8.2, "b": 8.2, "gamma": 90.0}}}, "ground_state": {"method": "r²SCAN", "program": "dft", "energy_above_hull_meV_per_atom": 25, "magnetic_order": "ferromagnetic", "kind_of_order_is_decided_in_this_method": false}, "notes_on_the_results": {"notes": ["Another cut of this face gives 0.63 J/m².", "The remaining notes are on the crystal's structure and ground state.", "The magnetic order is undecided, since no order with opposed spins was tried. DFT often gives a metal weak moments that the real one lacks, so this one's may not be real."]}, "run_times": {"this_property": ["The learned potential PET-OMat, first guess at the structure, which DFT may not use (16 atoms): 8 s on 4 vCPUs (AMD EPYC).", "The learned potential PET-OMat, screening and relaxations of candidate slabs, 3 runs (at most 96 atoms): from 67 s (1 face) to 7.9 min (14 faces) on 16 vCPUs (AMD EPYC), summing to 10 min.", "r²SCAN relaxation in a fixed cell, 7 runs (spin-polarised, cell with vacuum): from 56 s (32 atoms, 25 k-points, 5 steps) to 27 min (64 atoms, 12 k-points, 5 steps) on 16 vCPUs, summing to 71 min.", "r²SCAN single point, 12 runs (spin-polarised): from 1.9 min (16 atoms, 432 k-points) to 31 min (64 atoms, 24 k-points, cell with vacuum) on 16 vCPUs, summing to 1.9 h.", "Together these used 52 vCPU-hours.", "These runs were for 7 cuts of its faces together."]}}